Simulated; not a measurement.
{"formula": "La5Pt2Bi", "space_group": "I4/mcm", "property": "relaxed structure and formation energy", "method": {"name": "r²SCAN", "program": "our DFT code", "known_error": "On alloys and other crystals with few anions or none in our tests, it missed measured formation enthalpies by 0.05 eV per atom and volumes by 1.5% on average. Its competing phases and elements may have used any of our builds. Put on one zero, their energies agreed within 0.13 meV per atom in nine of ten, but about one magnetic run in fifty ended in another state."}, "notes": ["A learned potential took the relaxation's first steps, and DFT finished it. No distortion of lower symmetry was looked for, except any that an order of spins or orbitals brings, so the crystal may be unstable against one.", "The values with spin–orbit coupling rest on a further run, with no atom moved and the spins started along c. All the others leave it out. In our tests on six compounds, our DFT code and VASP differed by 0.01 eV per atom on average in the coupling's effect on the formation energy.", "The hull is built from a list of measured and predicted phases of these elements, in the same method. Most of those were relaxed by a learned potential and then loosely by DFT, which in a few left the potential's cell as it was.", "In our tests the cohesive energies of 22 transition metals missed by 0.4 eV per atom on average, and a compound carries its elements' errors in proportion.", "Without spin–orbit coupling, which lowers free atoms of Tl, Pb, Bi and Po, the cohesive energy is too high.", "The states at the Fermi level are averaged over about 0.1 eV.", "A label such as La1 counts that element's sites, in the structure's order.", "The formation energy is relative to double hcp La, fcc Pt and rhombohedral Bi.", "Our list of phases has no other structure of this formula, so none was compared."], "caution": "Some of these results are doubtful; see the notes after them.", "values": {"formation_energy_eV_per_atom": -0.995, "energy_above_hull_meV_per_atom": 23, "cohesive_energy_eV_per_atom": 5.16, "band_gap_eV": 0.0, "states_at_fermi_level_per_eV_per_atom": 0.86, "unenhanced_sommerfeld_coefficient_mJ_per_K2_per_mol_of_atoms": 2.02, "density_g_per_cm3": 8.8, "volume_Å3_per_atom": 30.51, "magnetic_order": "ferromagnetic", "kind_of_order_is_decided_in_this_method": true, "net_moment_μB_per_formula_unit": 0.62, "formation_energy_with_spin_orbit_eV_per_atom": -0.981, "band_gap_with_spin_orbit_eV": 0.0, "states_at_fermi_level_with_spin_orbit_per_eV_per_atom": 0.86, "dimensions_of_bonding": 3, "is_polar": false, "nearest_neighbours_Å": {"La–Pt": 3.04, "La–Bi": 3.54}, "neighbours": {"La1": "4 Pt at 3.19 Å, 2 Bi at 3.54 Å and 8 La at 3.68 Å", "La2": "3 Pt (1 at 3.04 and 2 at 3.13 Å), 2 Bi at 3.54 Å and 5 La at 3.64 to 3.95 Å", "Pt": "8 La (2 at 3.04, 4 at 3.13 and 2 at 3.19 Å) and 1 Pt at 3.38 Å", "Bi": "10 La at 3.54 Å"}, "lowest_mixture_of_other_formulas": [{"formula": "La5PtBi2", "space_group": "Pnma", "share_of_atoms": 0.5, "formation_energy_eV_per_atom": -1.027, "structure_is_by_analogy": true}, {"formula": "La4Pt3", "space_group": "R-3c", "share_of_atoms": 0.292, "formation_energy_eV_per_atom": -1.126, "structure_is_from": "Alexandria"}, {"formula": "La7Pt3", "space_group": "P6_3mc", "share_of_atoms": 0.208, "formation_energy_eV_per_atom": -0.844, "structure_is_from": "the Materials Project"}], "energy_above_that_mixture_meV_per_atom": 23}, "structure": {"cell": {"a": 8.305, "c": 14.155}, "sites": [["La", "4c", 0, 0, 0], ["La", "16l", 0.1548, 0.6548, 0.1351], ["Pt", "8h", 0.3561, 0.8561, 0], ["Bi", "4a", 0, 0, 0.25]], "relaxed_in": "r²SCAN", "before_relaxation": {"source": "a calculated one from the Alexandria database", "space_group": "I4/mcm", "cell": {"a": 8.305, "c": 14.097}, "sites": [["La", "4c", 0, 0, 0], ["La", "16l", 0.1556, 0.6556, 0.1363], ["Pt", "8h", 0.3576, 0.8576, 0], ["Bi", "4a", 0, 0, 0.25]]}}, "notes_on_the_results": {"notes": ["The relaxed crystal is itself among the listed phases, one built by analogy with a form of Tb₅Pt₂Bi.", "DFT often gives a metal weak moments that the real one lacks, so this one's may not be real."]}, "run_times": {"relaxation_and_ground_state": ["The learned potential PET-MAD, first guess at the structure, which DFT may not use (16 atoms): 9 s on 4 vCPUs (AMD EPYC).", "Our DFT code, r²SCAN single point, 6 runs (16 atoms): from 26 s (75 k-points, light settings) to 94 s (75 k-points, spin-polarised, light settings) on 4 vCPUs (Intel Xeon), summing to 7.4 min.", "Our DFT code, r²SCAN single point, 5 runs (16 atoms): from 14 s (200 k-points) to 82 s (75 k-points, spin-polarised, light settings) on 16 vCPUs, summing to 3.8 min.", "Our DFT code, r²SCAN relaxation, 2 runs (16 atoms): 12 s (200 k-points, 4 steps) and 55 s (5×5×5 k-mesh, spin-polarised, 5 steps) on 16 vCPUs.", "Our DFT code, r²SCAN single point with band energies (16 atoms, 200 k-points, bands at 61 k-points, spin-polarised): 79 s on 16 vCPUs (Intel Xeon).", "Our DFT code, r²SCAN single point with density of states (16 atoms, 75 k-points, 600-point k-mesh for the density of states, spin-polarised): 45 s on 16 vCPUs (Intel Xeon).", "Our DFT code, r²SCAN+SOC single point with density of states (16 atoms, 75 k-points, 600-point k-mesh for the density of states): 5.2 min on 16 vCPUs (Intel Xeon).", "Together these used 3.7 vCPU-hours."]}}